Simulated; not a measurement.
{"formula": "YOF", "space_group": "Pnma", "property": "point defect", "of": {"defect": "N on O's site"}, "method": {"name": "HSE06 supercell at one k-point, with the atoms held where r²SCAN left them after a search in PBEsol, and corrected for its size", "program": "VASP 6.6.1, with our DFT code for the band gap and the permittivities, and pydefect 0.10.1 for the correction"}, "notes": ["Charges from +3 to −1 were calculated, in a supercell of 96 atoms whose images lie 11.0 Å apart. There, at one mean-value k-point, away from Γ, VASP relaxed 20 defect structures with PBEsol, and then, with r²SCAN, the best at each charge that the defect held. A relaxation stops, often at its first step in the second functional, once it is predicted to gain under 4 meV more in the first or 8 meV in the second, and that gain is counted. One that runs out of steps may have up to 50 meV left. The size correction (after Kumagai and Oba) uses a static permittivity of 8.4 to 13.8 by axis.", "The remaining notes are on the crystal's structure and ground state.", "The gap in r²SCAN is typically 20 to 30% too narrow, by our tests."], "caution": "Some of these results are doubtful; see the notes after them.", "structure": {"cell": {"a": 10.961, "b": 3.697, "c": 4.064}, "sites": [["Y", "4c", 0.1014, 0.25, 0.2467], ["O", "4c", 0.0165, 0.25, 0.7449], ["F", "4c", 0.2736, 0.25, 0.5884]], "relaxed_in": "r²SCAN", "starting_structure": "a calculated one from the Alexandria database"}, "values": {"host_band_gap_eV": 6.66, "stable_charges": null, "transition_levels": [{"charges": "+3/+2", "above_valence_band_eV": 1.4, "below_conduction_band_eV": 5.25}, {"charges": "+2/0", "above_valence_band_eV": null, "below_conduction_band_eV": null}, {"charges": "0/-1", "above_valence_band_eV": 2.32, "below_conduction_band_eV": 4.34}]}, "ground_state": {"method": "r²SCAN", "program": "our DFT code", "energy_above_hull_meV_per_atom": 19, "magnetic_order": "none"}, "notes_on_the_results": {"notes": ["VASP then ran HSE06 on five of the defect's structures and on the perfect cell, with the atoms held. Those are the states that were stable in r²SCAN or might become so, and the hybrid hasn't tested any other charge. The valence-band top is the perfect cell's highest level, moved by r²SCAN's step from its k-point to the true top, and the gap of 6.7 eV is HSE06's by our DFT code.", "The study in r²SCAN has these doubts. The closed shell at a charge of +1 came out unstable beside a stable open one, from whose structure it wasn't started. So a lower form or spin of it may have been missed, and its energy and levels aren't settled. The hybrid ran only on its structures, so a level beside a charge of +1 isn't settled here either.", "As the Fermi level rises through the gap, the defect's charge seems to go from +3 to +2, then 0, then −1. (+3/+2) lies 1.40 eV above the valence-band top and 5.25 eV below the conduction-band bottom. (+2/0) isn't settled, and came out 2.07 eV above the valence-band top and 4.59 eV below the conduction-band bottom. It takes more than one electron at once (negative U), and there the charge +1 lies 0.26 eV higher. (0/−1) lies 2.32 eV above the valence-band top and 4.34 eV below the conduction-band bottom.", "Counting from the valence-band top, the study from r²SCAN's energies, in the same gap, has (+3/+2) at 1.39 eV; (+2/0) at 1.97 eV; (0/−1) at 2.38 eV. Not all of that study's levels are settled.", "At a charge of −1, it has 4 Y at 2.19 Å, where O had 4 Y at 2.23 to 2.26 Å. At a charge of 0, with one unpaired electron and 67% of the atoms' spin on one N, it has 4 Y at 2.30 Å and 3 O at 2.66 to 2.78 Å, where O had 4 Y at 2.23 to 2.26 Å and 3 O at 2.74 to 2.80 Å. At a charge of +2, with one unpaired electron and 85% of the atoms' spin on one N and one O, it has 1 O at 1.40 Å and 2 Y at 2.35 to 2.38 Å, where O had 4 Y at 2.23 to 2.26 Å (of which 2 Y are now 2.65 to 2.69 Å away), and lies 0.5 Å off the site, and one O atom has moved 0.8 Å towards the defect's site. At a charge of +3, with two unpaired electrons and 89% of the atoms' spin on one N and one O, it has 1 O at 1.28 Å, where O had 4 Y at 2.23 to 2.26 Å (of which 4 Y are now 2.56 to 2.67 Å away), and lies 0.3 Å off the site, and one O atom has moved 1.2 Å towards the defect's site.", "At a charge of +3, HSE06 leaves a force of 0.9 eV/Å, net of any in the perfect cell, on an atom, so that state might gain up to some tenths of an eV by relaxing.", "No charge more positive than +3 was calculated, though it may reach one, so a level may be missing. Each charge's spin was chosen at a k-point that splits degenerate levels, and in PBEsol unless another came close there, so a higher one may be the true one. Only the nearest neighbours are listed, so longer bonds may be left out.", "HSE06 often makes so wide a gap too narrow, by a few tenths of an eV or, in the widest, by over 2 eV, so levels may lie further from one edge or both than is given, and one just inside the true gap may be missed.", "The remaining notes are on the crystal's structure and ground state.", "The crystal lies 19 meV per atom above another structure of this formula, a measured one (COD 2106385) in space group R-3m."], "on_the_method": {"known_error": "Only two deep acceptors' levels were checked, which were 0.06 and 0.13 eV deeper than measured."}}, "run_times": {"this_property": ["Our DFT code, r²SCAN single point (12 atoms, 60 k-points): 7 s on 4 vCPUs (AMD EPYC).", "Our DFT code, HSE06 single point (12 atoms, 36 k-points): 25 s on 16 vCPUs (AMD EPYC).", "Our DFT code, r²SCAN single point with band energies (12 atoms, 120 k-points, bands at 4 k-points): 13 s on 4 vCPUs (AMD EPYC).", "Our DFT code, r²SCAN DFPT Γ-point phonons, permittivity and Born charges with their ground state (12 atoms, 60 k-points, further k-points of its own for the field's response): 19 s on 16 vCPUs (AMD EPYC).", "pydefect, finite-size charge corrections, 26 runs: 2 to 4 s each on 4 vCPUs, summing to 60 s.", "Its runs, timed or not, include those on the perfect crystal, and the semilocal search for the defect's structures."]}}